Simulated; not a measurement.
{"formula": "Na2Ag2CaCl6", "space_group": "C2/m", "property": "relaxed structure and formation energy", "method": {"name": "r²SCAN+rVV10", "program": "dft"}, "notes": ["The hull is built from a list of measured and predicted phases of these elements, in the same method. Most of those were relaxed by a learned potential and then loosely by DFT, which in a few left the potential's cell as it was.", "In our tests the cohesive energies of 22 transition metals missed by 0.4 eV per atom on average, and a compound carries its elements' errors in proportion.", "A label such as Cl1 counts that element's sites, in the structure's order.", "The formation energy is relative to bcc Na, fcc Ag, fcc Ca and Cl₂ molecules.", "Our list of phases has no other structure of this formula, so none was compared.", "r²SCAN+rVV10 puts Cu's and Ag's filled d levels too high, so such a compound's gap is typically 1 to 2 eV too narrow, and can close."], "caution": "Some of these results are doubtful; see the notes after them.", "structure": {"cell": {"a": 6.922, "b": 11.901, "c": 6.59, "beta": 110.21}, "sites": [["Na", "4g", 0, 0.3365, 0], ["Ag", "4h", 0, 0.1699, 0.5], ["Ca", "2a", 0, 0, 0], ["Cl", "4i", 0.242, 0, 0.7533], ["Cl", "8j", 0.2402, 0.1676, 0.246]], "relaxed_in": "r²SCAN+rVV10", "before_relaxation": {"source": "a calculated one from the Alexandria database", "space_group": "C2/m", "cell": {"a": 7.115, "b": 12.311, "c": 6.743, "beta": 101.71}, "sites": [["Na", "4g", 0, 0.3369, 0], ["Ag", "4h", 0, 0.1349, 0.5], ["Ca", "2a", 0, 0, 0], ["Cl", "4i", 0.2743, 0, 0.7721], ["Cl", "8j", 0.1958, 0.1659, 0.2327]]}}, "values": {"formation_energy_eV_per_atom": -1.763, "energy_above_hull_meV_per_atom": 29, "cohesive_energy_eV_per_atom": 3.46, "band_gap_eV": 3.58, "gap_is_direct": false, "least_direct_gap_eV": 3.74, "density_g_per_cm3": 3.35, "volume_Å3_per_atom": 23.16, "magnetic_order": "none", "dimensions_of_bonding": 3, "is_polar": false, "nearest_neighbours_Å": {"Ca–Cl": 2.71, "Ag–Cl": 2.74, "Na–Cl": 2.75}, "neighbours": {"Na": "6 Cl (2 at 2.75, 2 at 2.76 and 2 at 2.81 Å) [NaCl₆ octahedron, angles 86 to 95°]", "Ag": "6 Cl (2 at 2.74, 2 at 2.77 and 2 at 2.78 Å) [AgCl₆ octahedron]", "Ca": "6 Cl (2 at 2.71 and 4 at 2.74 Å) [CaCl₆ octahedron, angles 87 to 93°]", "Cl1": "1 Ca at 2.71 Å, 2 Na at 2.76 Å and 2 Ag at 2.78 Å", "Cl2": "2 Ag at 2.74 and 2.77 Å, 1 Ca at 2.74 Å and 2 Na at 2.75 and 2.81 Å"}, "shortest_distances_of_other_pairs_Å": {"Na–Ag": 3.85, "Ag–Ca": 3.87, "Na–Na": 3.89, "Ag–Ag": 3.95, "Na–Ca": 3.97}, "lowest_mixture_of_other_formulas": [{"formula": "AgCl", "space_group": "Fm-3m", "share_of_atoms": 0.364, "formation_energy_eV_per_atom": -0.673, "structure_is_from": "the Materials Project"}, {"formula": "NaCl", "space_group": "Fm-3m", "share_of_atoms": 0.364, "formation_energy_eV_per_atom": -2.147, "structure_is_from": "the Materials Project"}, {"formula": "CaCl2", "space_group": "Pbca", "share_of_atoms": 0.273, "formation_energy_eV_per_atom": -2.808, "structure_is_by_analogy": true}], "energy_above_that_mixture_meV_per_atom": 29}, "notes_on_the_results": {"notes": ["DFT reaches this structure both by itself and after a learned potential has taken the relaxation's first steps. No distortion of lower symmetry was looked for, except any that an order of spins or orbitals brings, so the crystal may be unstable against one.", "The crystal's relaxation moved far from the starting structure.", "Through its 6 Cl, Na shares edges with 3 Na, 4 Ag and 3 Ca, and corners with 4 Ag. Through its 6 Cl, Ag shares edges with 4 Na, 3 Ag and 2 Ca, and corners with 4 Na and 2 Ca. Through its 6 Cl, Ca shares edges with 6 Na and 4 Ag, and corners with 4 Ag.", "The CaCl₂ in the mixture lies 10 meV per atom below a measured form, which is in space group Pnnm (COD 1011280).", "No moments survive from a start with parallel spins.", "The band gap is indirect, from a point near k = (0.56, 0, −0.64) to Γ. The least direct gap lies at Γ. Here k is in the reciprocal axes of the conventional cell."], "on_the_method": {"known_error": "On compounds with a large volume per atom in our tests, it missed measured formation enthalpies by 0.06 eV per atom and volumes by 1.7% on average. Its competing phases and elements may have used any of our builds. Put on one zero, their energies agreed within 0.13 meV per atom in nine of ten, but about one magnetic run in fifty ended in another state."}}, "run_times": {"relaxation_and_ground_state": ["The learned potential PET-MAD, first guess at the structure, which DFT may not use (11 atoms): 11 s on 4 vCPUs (AMD EPYC).", "r²SCAN+rVV10 single point, 2 runs (11 atoms, 36 k-points, spin-polarised): 22 to 39 s each on 4 vCPUs (Intel Xeon).", "r²SCAN+rVV10 single point (11 atoms, 180 k-points): 14 s on 16 vCPUs (Intel Xeon).", "r²SCAN+rVV10 relaxation, 2 runs (11 atoms): 6 s (36 k-points, 5 steps) and 8 s (3×3×3 k-mesh, 7 steps) on 16 vCPUs.", "r²SCAN+rVV10 relaxation (11 atoms, 3×3×3 k-mesh, 2 steps): 11 s on 4 vCPUs (Intel Xeon).", "r²SCAN+rVV10 single point with band energies (11 atoms, 36 k-points, bands at 98 k-points): 10 s on 16 vCPUs (Intel Xeon).", "r²SCAN+rVV10 single point with band energies, 3 runs (11 atoms, 36 k-points): from 17 s (bands at 10 k-points) to 37 s (bands at 37 k-points) on 4 vCPUs (Intel Xeon), summing to 80 s.", "Together these used 21 vCPU-minutes."]}}